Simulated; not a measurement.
{"formula": "La2Mo3O12", "space_group": "P-42_1m", "property": "vacancy", "of": {"defect": "O vacancy", "site": ["O", "8f", 0.0065, 0.7739, 0.7025], "charge": 0}, "method": {"name": "r²SCAN supercell, relaxed in a fixed cell", "program": "dft", "known_error": "In 25 pure metals the vacancy's energy was 0.3 eV from the measured one on average and up to 1.1 eV off, and O's in twelve oxides 0.8 eV and up to 1.9; no alloy or metallic compound was checked, and of magnetic compounds only two oxides, whose O vacancies were 0.3 and 0.9 eV too high."}, "notes": ["It is in a supercell of 68 atoms that repeats every 10.8 Å.", "In the compound the chemical potential of O is at most its element's, and wherever it is lower, the vacancy costs less by as much.", "Only the neutral defect was calculated, though in a crystal with a gap a charged one may cost less.", "An element's sites are numbered in the order in which the structure lists them.", "The remaining notes are on the crystal's structure and ground state.", "In a wide-gap oxide of Ti, V, Nb, Ta, Mo or W, the gap in r²SCAN is typically 0 to 15% below the measured edge of absorption, by our tests."], "structure": {"cell": {"a": 7.67, "c": 10.978}, "sites": [["La", "4e", 0.1911, 0.6911, 0.262], ["Mo", "2a", 0, 0, 0], ["Mo", "4e", 0.2101, 0.7101, 0.6447], ["O", "4e", 0.1984, 0.6984, 0.4854], ["O", "4e", 0.3701, 0.8701, 0.6887], ["O", "8f", 0.0065, 0.7739, 0.7025], ["O", "8f", 0.0419, 0.8174, 0.0931]], "relaxed_in": "r²SCAN", "starting_structure": "a guess, made by putting other elements into another crystal's structure, and relaxing or resizing it with learned potentials"}, "values": {"formation_energy_with_its_atom_put_in_its_element_eV": 5.06, "the_same_with_no_atom_moved_eV": 5.47, "element_as": "O₂ molecules", "change_of_net_moment_muB": 0.0}, "ground_state": {"method": "r²SCAN", "program": "dft", "energy_above_hull_meV_per_atom": 16, "magnetic_order": "none"}, "notes_on_the_results": {"notes": ["Of the sites that DFT relaxed, the cheapest is O3.", "Relaxing moves the nearest atom, Mo, by 0.12 Å outwards. The only distance that shortens by 0.4 Å or more, to under 3.6 Å, is O–O, from 4.20 to 3.52 Å.", "The crystal's gap in r²SCAN is 4.17 eV, and the vacancy leaves 2.0 electrons in it, about 2.7 eV above the valence band.", "The vacancy is set against the supercell relaxed without it, which lies 0.04 eV under the undistorted crystal. A learned potential (PET-OMat) gave DFT its first guesses, and found no other low minimum by pushing the atoms around this vacancy. From the undistorted crystal, DFT reached the same energy. Also relaxed: O1, 0.09 eV higher (its largest move is O's 0.44 Å and its highest filled level lies about 2.7 eV above the valence band); O4, 0.10 eV higher (its largest move is O's 0.63 Å and its highest filled level lies about 2.9 eV above the valence band); O2, 0.37 eV higher (its largest move is O's 0.17 Å and its highest filled level lies about 2.6 eV above the valence band).", "The remaining notes are on the crystal's structure and ground state.", "The crystal lies 16 meV per atom above another structure of this formula, in space group C2/c."]}, "run_times": {"this_property": ["The learned potential PET-OMat, relaxations of a supercell with a vacancy (67 atoms, 4 defect positions): 2.8 min on 16 vCPUs (AMD EPYC).", "r²SCAN relaxation in a fixed cell, 8 runs (4 k-points): from 18 s (68 atoms, 6 steps) to 40 s (67 atoms, 8 steps) on 16 vCPUs (AMD EPYC), summing to 3.7 min.", "r²SCAN single point, 20 runs: from 11 s (67 atoms, 4 k-points) to 52 s (67 atoms, 3×3×3 k-mesh) on 16 vCPUs (AMD EPYC), summing to 10 min.", "r²SCAN single point, 4 runs: from 16 s (34 atoms, 8 k-points) to 49 s (34 atoms, 54 k-points) on 4 vCPUs (AMD EPYC), summing to 2.1 min.", "Together these used 4.6 vCPU-hours.", "Its runs, timed or not, include those on the perfect crystal, but not any shared ones behind its element's energy."]}}